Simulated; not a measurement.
{"formula": "Au2ZnSn2", "space_group": "P2_1/m", "property": "Mössbauer parameters", "of": {"nucleus": "197Au"}, "method": {"name": "r²SCAN", "program": "dft", "known_error": "Those of linear gold(I) were 11 to 38% too small, and those of square-planar gold(III) up to 1.9 mm/s off, most of all where the measured one is near zero."}, "notes": ["Spin–orbit coupling is left out, which can move the gradients at and beside Au and Sn. In our tests it moved some heavy elements' by next to nothing, and Bi's in Bi₂Se₃ by over half.", "The line was fitted to shifts from −1.47 to +2.45 mm/s, so one outside that range may be further off."], "values": {"sites": {"Au1": {"isomer_shift_mm_per_s": null, "quadrupole_splitting_mm_per_s": 0.59, "Vzz_1e21_V_per_m2": 5.13, "asymmetry": 0.76, "Vzz_axis": "towards a neighbouring Sn"}, "Au2": {"isomer_shift_mm_per_s": null, "quadrupole_splitting_mm_per_s": -0.62, "Vzz_1e21_V_per_m2": -5.46, "asymmetry": 0.69, "Vzz_axis": "at 16° to its shortest bond (to Zn)"}}}, "structure": {"cell": {"a": 5.831, "b": 4.111, "c": 8.783, "beta": 92.19}, "sites": [["Au", "2e", 0.0647, 0.25, 0.2323], ["Au", "2e", 0.2831, 0.25, 0.6622], ["Zn", "2e", 0.0876, 0.25, 0.9311], ["Sn", "2e", 0.5222, 0.25, 0.1428], ["Sn", "2e", 0.7437, 0.25, 0.57]], "relaxed_in": "r²SCAN", "starting_structure": "a calculated one from the Alexandria database"}, "ground_state": {"method": "r²SCAN", "program": "dft", "energy_above_hull_meV_per_atom": 80, "magnetic_order": "none"}, "notes_on_the_results": {"notes": ["The parameters are for atoms at rest. Velocities are for the γ ray of 77.3 keV. The splitting has the sign of eQVzz, for the ground level's tabulated quadrupole moment Q of +547 mb (Stone, IAEA, INDC(NDS)-0833, 2021). A site's number counts its element's sites in the structure's order.", "At Au1 the isomer shift comes out as +3.11 mm/s.", "At Au2 the isomer shift comes out as +3.27 mm/s.", "By Löwdin's projections in the DFT code, Au1's d orbitals hold 9.69 electrons, and dxy + dx²−y² − (dxz + dyz)/2 − dz² is 0.00, with z along the axis of Vzz; Au2's d orbitals hold 9.64 electrons, and dxy + dx²−y² − (dxz + dyz)/2 − dz² is 0.00, with z along the axis of Vzz. These counts move charge from anions to cations, so they compare only between sites with like neighbours, and to about 0.03 electron. A positive imbalance makes Vzz more positive, but uneven p orbitals, which aren't counted, often outweigh it.", "The isomer shift is against a source in Pt, from the density at the nucleus by a straight line that is fitted to the measured shifts of 12 sites. It misses those by nearly a fifth of their range, so the shift isn't given as a value."]}, "run_times": {"this_property": ["r²SCAN single point with electric field gradients (10 atoms, 1,960 k-points): 42 s on 16 vCPUs (Intel Xeon).", "r²SCAN single point with electric field gradients on a coarser k-mesh as a check (10 atoms, 880 k-points): 2.6 min on 4 vCPUs (Intel Xeon).", "r²SCAN single point (10 atoms, 384 k-points): 18 s on 16 vCPUs (AMD EPYC).", "Together these used 26 vCPU-minutes."]}}